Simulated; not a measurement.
{"formula": "Hf4CoNiP2", "space_group": "Pm", "property": "magnetic ground state among collinear orders", "method": {"name": "r²SCAN", "program": "dft", "known_error": "On metals of V to Ni other than oxides and halides in our tests, it told rightly whether a magnet has a net moment or is an antiferromagnet in 82 of 96, made strong magnets' net moments 14% too large on average, and gave moments to 13 of 22 that have no magnetic order. Its competing phases and elements may have used any of our builds. Put on one zero, their energies agreed within 0.13 meV per atom in nine of ten, but about one magnetic run in fifty ended in another state."}, "notes": ["The moments are spins alone, and a site's is that within a sphere whose radius is about 0.4 of its atom's shortest bond.", "A label such as Hf1 counts that element's sites, in the structure's order.", "The values with spin–orbit coupling rest on a further run, with no atom moved and the spins started along c. All the others leave it out.", "r²SCAN puts the magnetic metals Cr, Fe and Co too low in energy beside many of their compounds, so one that has been made can seem unstable, most of all where that element is among its competing phases.", "Plain r²SCAN's moments in the antiferromagnetic metals that we tested were about right where the measured ones are large, but 1 to 2 μB too high where those are about 2 μB or less. Plain r²SCAN also gives moments, small or large, to many metals that have no magnetic order."], "caution": "Some of these results are doubtful; see the notes after them.", "structure": {"cell": {"a": 5.156, "b": 3.575, "c": 7.394, "beta": 109.28}, "sites": [["Hf", "1a", 0, 0, 0], ["Hf", "1a", 0.4876, 0, 0.4969], ["Hf", "1b", 0.0687, 0.5, 0.6513], ["Hf", "1b", 0.5526, 0.5, 0.1363], ["Co", "1a", 0.4172, 0, 0.8663], ["Ni", "1b", 0.1333, 0.5, 0.2827], ["P", "1a", 0.9171, 0, 0.3621], ["P", "1b", 0.6375, 0.5, 0.782]], "relaxed_in": "r²SCAN", "starting_structure": "a calculated one from the Open Quantum Materials Database"}, "values": {"magnetic_order": "antiferromagnetic", "kind_of_order_is_decided_in_this_method": true, "net_moment_μB_per_formula_unit": 0.0, "site_moments_μB": {"Hf1": [0.04, -0.04], "Co": [0.63, -0.63]}, "with_spin_orbit": {"sizes_of_spin_moments_μB": {"Co": 0.56}}, "without_it_on_the_same_k_points": {"sizes_of_spin_moments_μB": {"Co": 0.59}}, "list_of_orders": [{"order": "the ground state's order (spins opposed in all of the Co–Co pairs at 3.57 Å, all at 5.15 Å and none at 7.39 Å)", "energy_meV_per_magnetic_atom": -5.3}, {"order": "spins opposed in all of the Co–Co pairs at 3.57 Å, all at 5.15 Å and half at 7.39 Å (0.5 μB on Co)", "energy_meV_per_magnetic_atom": -2.8}, {"order": "spins opposed in all of the Co–Co pairs at 3.57 Å, all at 5.15 Å and all at 7.39 Å (0.4 μB on Co)", "energy_meV_per_magnetic_atom": -1.1}, {"order": "no moments", "energy_meV_per_magnetic_atom": 0}]}, "ground_state": {"method": "r²SCAN", "program": "dft", "energy_above_hull_meV_per_atom": 8}, "notes_on_the_results": {"notes": ["By their coarse meshes of k-points, the list's energies can be several meV off.", "Spins are opposed in all of the Co–Co pairs at 3.57 Å and in all at 5.16 Å. The spins form alternating (110) layers, 2.9 Å apart. DFT often gives a metal weak moments that the real one lacks, so this one's may not be real.", "This is the lowest state found from 11 collinear starts. The list's distances and energies, per Co, are from rougher runs with fewer k-points, on the structure relaxed from parallel spins. With the two compared states relaxed and with the full k-points, this state lies 6.1 meV per Co below the state without moments."]}}